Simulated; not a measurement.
{"film": "Rh", "face": "Rh(100)", "precursor": "Rh(CH2CHCH2)3", "co_reactants": ["H2O"], "about": "A calculated cycle of thermal atomic layer deposition (ALD), in growth on one face of the film itself, so it says nothing of nucleation on another material. Its values are calculated, and use a measurement only where they say so. The precursor and the process may never have been tried, and volatility wasn't calculated. * marks an adsorbed species, (g) a gas and (s) a solid. Formulas show which atoms are joined, and no multiple bonds.", "caveat": "In rev-vdW-DF2's tests of this slab with Cl, CO and an adatom, a finer k-mesh than the energies' moved an energy of adsorption by up to 0.01 eV (0.6%), a wider cell (where the site was the same) by 0.007 eV (0.4%), and more held layers by 0.02 eV (1.1%), where the percentages are of those energies' mean size.", "series": ["Thermal ALD on Rh(100) with H2O, in which the metal's precursor changes", "Thermal ALD on Rh(100) from Rh(CH2CHCH2)3, in which the co-reactant changes", "Thermal ALD from Rh(CH2CHCH2)3 and H2O, in which the film or its face changes"], "conditions": "Rh(CH2CHCH2)3 at 10 Pa for 2 s, then H2O at 100 Pa for 10 s, each followed by 5 s in vacuum.", "method": {"slab": "The slab was cut from the crystal at rev-vdW-DF2's lattice (a = 3.811 Å), and is 7.6 Å thick, with its lowest 60% of atoms held. In rev-vdW-DF2 its surface energy is 14% above that of the lowest face that was tried, (111).", "dft": "Plane-wave PAW DFT in our DFT code. Each adsorbed fragment and each step was calculated alone on a slab about 11 to 14 Å wide. Learned potentials proposed poses and paths, and rev-vdW-DF2 gave the structures and the adsorbates' harmonic vibrations. r²SCAN+rVV10, optB88-vdW and RPBE are single points on those. optB88-vdW is close kin to rev-vdW-DF2, so their agreement shows little. RPBE has no dispersion, and can leave a molecule unbound on those structures, which acts as a false barrier to its landing, so its kinetics means little for bulky precursors.", "network": "The steps were listed by rule: the loss of each ligand, the scissions of small fragments, chosen transfers of H and of ligands, and the ways to volatile products. A step outside that list may be faster. A metal complex or silane that any of our cycles doses is taken only in the pose in which it lands, even where a step makes it on the face. Some have a form that is lower by 0.2 to about 2 eV, so such a step can be far too slow. A larger ligand breaks down only by the one or two routes that a rough search with the learned potential PET-MAD found easiest, and takes H in one order. That choice matters: for one Ru precursor, adding other cycles' carbon fragments cut the growth 7 to 600 times, and the precursor's own deposition thousands of times.", "rates": "Harmonic transition-state theory, on the adsorbates' own modes less a saddle's lowest, with those under 50 cm⁻¹ raised to that, and ideal gases with their full entropy. There's no tunnelling, and equivalent paths count once. Diffusion and a molecule's landing in its adsorbed state are assumed to have no barrier. An atom joins or leaves a solid, with no barrier, as a bare adatom. On a flat face a lone one usually lies well above the solid, so the last ligand may leave more easily at a real step or island. A metal atom can also do so with one of the face's O, as at a kink, and in a further run with one halogen. Either can give etching, which may or may not be real. Where DFT's layers of a compound film's own elements, or of Al or Zn, gather into islands, atoms also pass straight between those and the solids, which can speed etching as well as growth, though a step's values are a lone adatom's. Other atoms first have to leave theirs.", "simulation": "Our own mean-field rate equations, with 15 sites a nm² and nothing fitted to measurements, ran from the clean face for up to 100 cycles. Residues can go on building up for thousands, so even a growth that isn't marked as still changing may later fall, or stop. By-products never return, one with a metal, Si or B but no C or H leaves no faster than its vapour pressure in that functional allows (where it isn't also a reactant, and the calculated solids and 100 Pa of O2 can make it up; RPBE's is often many powers of ten above the others', and can give false etching), and the face keeps its structure. In a cycle, residues stay on top and block the face, and a solid that their chemical potentials favour is only noted. The precursor was also run by itself, on the steps that all its cycles on this face share, and once more with its metal's carbides, nitrides, oxides and phosphides free to grow and one atomic layer of the film within reach. Any carbon of its own can also become graphite, with no barrier, in a third such run, and in no other. In those three its own O, and its N except on a nitride, are crowded as its other fragments are. No other solid has a surface of its own, so the model can miss the growth of an oxide that ends a real window. The cycles ended sooner only where they repeated exactly, or were very slow to integrate. Any others are marked as still changing if their deposit varied by over 5% plus 0.005 atoms a nm² in the last 30, unless they swing. A swing's mean can depend on the time steps. Bare foreign adatoms that are under 1e-20 a site name no solid, unless the face also holds islands of them, or bare carbon chains.", "crowding": "A fragment's binding weakens as in DFT's layers of it, or of one with the same two or more atoms other than H, and steeply beyond the densest, which a small cell can make too sharp for a large ligand. Any other, and NH3, is raised by the layer's spreading pressure times its van der Waals footprint, and if it's volatile by at most its binding. Any attraction in DFT's layers is left out, unless single atoms gather into islands. A gas with a calculated vapour pressure counts as volatile above 1e-4 Pa, a sharp switch that can itself start or stop the growth. Only this cycle's own layers lend their curves, so another cycle on this face may crowd the same fragment differently. A molecule that may lie on top of the layer takes almost no room, so one that evaporates slowly can pile up past a layer. A metal complex's saddle is raised as its reactants are, and any other by the mean of its two sides. There are no hydrogen bonds between unlike species, so NH3 and H2O are hindered too much. In 5678 of our rev-vdW-DF2 calculations of a fragment or a saddle in a layer of another, made after this rule was chosen, the mean rise was 0.52 eV, and 0.80 eV by this rule, whose mean error was 0.50 eV (77% of the rises' mean size). 40% of those layers were of O, CO, Cl or F, and 75% on pure metals. A full layer can jam, since a step's products need their whole size in it, which can give a false lack of growth. Growth can be very sensitive to those sizes: making one residue 7% smaller cut one cycle's a hundredfold, and giving fragments that differ only in H their own sizes, in place of one, moved some onsets by over 200 K, in several functionals alike. The model also assumes that H crowds only H, that bare metal atoms crowd only each other, that a co-reactant's own O, N, halogen, Si, B, Al or Zn species crowd only each other (but for O beside a halide or oxide precursor), and that all the rest crowd each other. In DFT's layers those groups do crowd each other. The assumption stands in for a real layer's defects and for reactions on top of it, so the groups' amounts can add up to more than a real face holds. One further run has a single group. Where a layer was calculated in two cells, and its lone fragment binds more strongly in the wider one than in the narrower, that gain is left out, as is any smaller repulsion."}, "checks_against_measurements": ["This model missed our pass mark against published processes (70% of each outcome right, and temperatures within 50 K, better than guessing their median and 75% in order). So did an earlier version, whose cases guided its changes. It ran at its own doses, on flat faces, and is fitted to no case, but wasn't built blind to any. Growth counted, self-limited or not, at any temperature that the paper tried, unless one foreign solid stayed favoured. The figures are rev-vdW-DF2's. Its new cases are too few for a pass. Of 6 processes that grew the metal, it grew it in 3, but all of those are just old cases with one more dose. In 6 that grew an oxide or a nitride, it grew no metal, but nothing else either. For 7 precursors, its temperatures of decomposition were a mean 219 K from the published ones (42% of the absolute temperature; +162 K with its sign), or 120 K (23%; +40 K) if their carbon can become graphite, against 85 K for guessing their median. Many of the published ones are only upper bounds, and one is disputed. On the old cases, which are no test of the changes, it grew the metal in 19 of the 24 that did (RPBE in 4, and rev-vdW-DF2 in 2 if every adsorbate crowds every other), and wrongly in 3 of the 11 that didn't. It was off by 78 K (16%; +58 K) in 18 lowest reported temperatures of growth, against 47 K for guessing, and by 267 K (50%; +255 K) in 8 of decomposition, or 126 K (24%; +37 K) with graphite, against 86 K. Temperatures outside 50 to 650 °C count as those ends, and without graphite 9 of the 15 precursors didn't decompose below 650 °C. Most of the processes that grew the metal burn the ligands of Ru, Rh or Ir, and none confirms the model's growth from a chloride, or of a silicide or an aluminide.", "The model also missed our pass mark on published processes for Co, Cu, Ni, Pt, W and four nitrides, with no silicide or aluminide among them. They were listed beforehand, but the model was then changed after runs on closely related cycles, and a few weren't calculated. In rev-vdW-DF2 it grew the metal in 13 of 15 that did (7 if every adsorbate crowds every other, and 4 in RPBE), though two of those were only a Cu precursor's own decomposition. The count stayed at 13 until more of nitrogen's steps were added, which made it 14, but that came after these results had been seen, so the gain is no test. It grew the metal in just 2 of 12 more that had been set aside as poorer tests. It grew a conducting nitride in 2 of 10 that did, and only from 450 °C. Of 28 that gave an oxide, another nitride or nothing, it wrongly grew the conductor in 11 (4 with that crowding), and nothing in 14. With O₂ or O₃ as the only co-reactant, all 12 processes of Co, Cu, Ni and W really gave oxides, but it gave the metal in 7. It was off by a mean 122 K (23% of the absolute temperature; +89 K with its sign) in 11 lowest reported temperatures of growth, most of all on the nitrides, against 79 K for guessing their median. In 11 temperatures of decomposition, many only bounds and none on Cu or Ni, it was off by 264 K (51%; +264 K), or 135 K (26%; +84 K) with graphite, against 66 K. Those figures count as 650 °C the 2 that didn't grow below that, and the 7 that didn't decompose (1 with graphite).", "Against the tabulated enthalpies of 26 whole reactions of 12 precursors (halides, carbonyls and RuO₄), for each molecule of precursor, the mean absolute error was 1.57 eV (47% of the mean size) in rev-vdW-DF2, 1.59 (47%) in r²SCAN+rVV10, 1.94 (57%) in optB88-vdW and 1.76 (52%) in RPBE. Every one was too far uphill in every method, so the methods' spread doesn't show this error. VASP repeated three of them in all but RPBE, and was a further 0.05 to 0.36 eV uphill (2% to 13% of the error). In rev-vdW-DF2, 93 differences between them of over 0.3 eV (5.1 on average) were 15% off, and 95% had the right sign. So rev-vdW-DF2 missed our pass mark (0.5 eV and 15%). For 3 that burn two precursors' ligands, the mean absolute error was 5.53 eV (8.9% of the mean size) in rev-vdW-DF2, 4.46 (7.1%) in r²SCAN+rVV10, 5.67 (9.1%) in optB88-vdW and 4.88 (7.8%) in RPBE. So rev-vdW-DF2 missed our pass mark (the same).", "Against 15 barriers of small molecules on Ru, Rh, Ir and NiAl, derived from measurements (three are those of functionals that match molecular beams, one of them RPBE), the mean absolute error was 0.41 eV (46% of the mean size) in rev-vdW-DF2, 0.50 (55%) in r²SCAN+rVV10, 0.35 (39%) in optB88-vdW and 0.16 (18%) in RPBE. On average rev-vdW-DF2 put the 7 from the gas 0.56 eV (77%) too low, the 5 splittings on the surface 0.29 eV (31%) too low and the 3 recombinations 0.28 eV (22%) too high. In rev-vdW-DF2, 29 differences between them of over 0.2 eV (0.87 on average) were 58% off, and 86% had the right sign. So rev-vdW-DF2 missed our pass mark (0.2 eV and 25%, with differences under 50% off and 85% right in sign). RPBE met it. Trends between faces are barely tested. No measured case had a halogen, a precursor or a large ligand, or was on Mo or a silicide.", "Against 9 binding energies of H, O and small molecules on Ru, Rh and Ir, derived from measurements, the mean absolute error was 0.33 eV (29% of the mean size) in rev-vdW-DF2, 0.49 (43%) in r²SCAN+rVV10, 0.33 (29%) in optB88-vdW and 0.29 (25%) in RPBE. In rev-vdW-DF2, all of them were too strong. RPBE's error is mostly that of NH₃ and two alkanes, which it binds too weakly or not at all. In rev-vdW-DF2, 7 differences between them of over 0.2 eV (0.61 on average) were 25% off, and 100% had the right sign. So rev-vdW-DF2 missed our pass mark (0.2 eV and 25%, with differences under 50% off and 85% right in sign). Trends between faces are barely tested. No measured case had a halogen, a precursor or a large ligand, or was on Mo or a compound."], "this_network": {"fragments": 47, "steps": {"with a saddle": 74, "with no saddle on their lowest proposed path": 1}, "layers": 11}, "how_steps_are_given": "Each functional's list is the reaction energy and the barrier (electronic, in eV), and log10 of the rate constant per second at 200, 300 and 400 °C. All are for the bare face, and count from reactants that lie apart, so crowding changes them. A rate is the constant times each reactant's coverage, and a landing's is for one site at its dose's pressure. The bonds and the prefactor are rev-vdW-DF2's, and the prefactor goes with the electronic barrier at 300 °C. The lists of fastest steps rank only scissions, chosen transfers and desorption, and not additions or most other reverse steps, which may be faster.", "cycle": {"simulation": "rev-vdW-DF2's at 325 °C", "outcome": "self-limited growth", "its last cycle's balance for each Rh atom, to two figures, without traces but with side reactions, which an endless supply of gas can make huge": "Rh(CH2CHCH2)3(g) + 17 H2O(g) → Rh(s) + 8.4 CO2(g) + 0.59 CO(g) + 25 H2(g)", "route": "One closed route along that cycle's net flows, for one unit of Rh. Others run beside it, so its net reaction needn't be the balance.", "net": {"reaction": "Rh(CH2CHCH2)3(g) + 18 H2O(g) → Rh(s) + 9 CO2(g) + 51/2 H2(g)", "electronic energy, and free energy at 200, 300 and 400 °C with each gas at 1 bar, in eV": {"rev-vdW-DF2": [7.41, -4.92, -6.55, -8.26], "r²SCAN+rVV10": [9.43, -2.89, -4.53, -6.24], "optB88-vdW": [6.48, -5.84, -7.48, -9.19], "RPBE": [6.67, -5.65, -7.29, -9.0]}, "agreement": "The functionals agree on the sign at 300 °C, where they differ by up to 2.95 eV, or 46% of its mean size.", "by_other_methods": {"about": "Enthalpy at 298 K, partly from measurement. The gases and the solid's free atoms are in each method, in Gaussians, with rev-vdW-DF2's vibrations. The atoms condense by their elements' measured enthalpies of sublimation (CRC Handbook, 2000), and a compound forms from its elements in rev-vdW-DF2. It has no spin–orbit coupling, whose lowering of a heavy atom would put deposition further downhill. No rate or simulation uses it. Against the tabulated enthalpies of 12 reductions of gaseous halides and oxides by H₂, the mean absolute error was 0.46 eV (20% of the mean size) in ωB97M-V, 0.55 (23%) in ωB97M(2) and 0.35 (15%) in CCSD(T). So ωB97M-V missed our pass mark (0.5 eV and 15%). On the 26 reactions by which the slabs' methods were checked, the mean absolute error was 0.72 eV (21% of the mean size) in ωB97M-V, 0.85 (25%) in ωB97M(2) and 0.32 (9.4%) in CCSD(T). On the 3 that burn ligands, the mean absolute error was 1.68 eV (2.7% of the mean size) in ωB97M-V, 1.68 (2.7%) in ωB97M(2) and 0.32 (2.1%) in CCSD(T) (on the 1 that gave a value). No scored case had Rh or Ir.", "enthalpy_at_25_°C_eV": {"CCSD(T)": 6.43, "ωB97M-V": 5.95, "ωB97M(2)": 5.97}}}, "doses": [{"dose": "Rh(CH2CHCH2)3", "sum": "Rh(CH2CHCH2)3(g) → Rh(s) + 15/2 H2(g) + 9 C*", "steps": [{"step": "Rh(CH2CHCH2)3(g) → Rh(CH2CHCH2)3*", "rev-vdW-DF2": [-4.21, 0.0, 3.7, 3.7, 3.7], "r²SCAN+rVV10": [-4.93, 0.0, 3.7, 3.7, 3.7], "optB88-vdW": [-4.09, 0.0, 3.7, 3.7, 3.7], "RPBE": [-1.49, 0.0, 3.7, 3.7, 3.7]}, {"step": "Rh(CH2CHCH2)3* → Rh(CH2CHCH2)2* + CH2CHCH2*, with no saddle by assumption", "note": "Many starts of Rh(CH2CHCH2)3* fell apart as they relaxed on the learned potential PET-MAD, so the simulation lets it split and rejoin with no saddle, beside any path that has one. DFT didn't test that.", "reaction_energy_eV": {"rev-vdW-DF2": -0.74, "r²SCAN+rVV10": -0.87, "optB88-vdW": -0.69, "RPBE": -0.81}}, {"step": "Rh(CH2CHCH2)2* → Rh(CH2CHCH2)* + CH2CHCH2*", "rev-vdW-DF2": [-0.07, 0.28, 10.0, 10.5, 10.9], "r²SCAN+rVV10": [-0.03, 0.33, 9.5, 10.1, 10.5], "optB88-vdW": [-0.14, 0.23, 10.5, 11.0, 11.3], "RPBE": [-0.14, 0.25, 10.3, 10.8, 11.1], "bonds_at_the_saddle": "Rh–C 3.08 Å", "log10_prefactor": 13.0}, {"step": "Rh(CH2CHCH2)* → Rh* + CH2CHCH2*", "rev-vdW-DF2": [-0.09, 0.22, 10.6, 11.0, 11.3], "r²SCAN+rVV10": [-0.12, 0.18, 11.0, 11.3, 11.5], "optB88-vdW": [-0.08, 0.24, 10.4, 10.8, 11.1], "RPBE": [-0.03, 0.35, 9.2, 9.8, 10.3], "bonds_at_the_saddle": "Rh–C 3.46 Å", "log10_prefactor": 12.9}, {"step": "CH2CHCH2* → CH2CHCH* + H*", "times": "3", "rev-vdW-DF2": [-0.13, 0.35, 10.2, 10.6, 10.9], "r²SCAN+rVV10": [-0.21, 0.31, 10.6, 10.9, 11.2], "optB88-vdW": [-0.04, 0.44, 9.2, 9.8, 10.2], "RPBE": [0.02, 0.48, 8.7, 9.4, 9.9], "bonds_at_the_saddle": "C–H 1.62 Å", "log10_prefactor": 13.7}, {"step": "CH2CHCH* → CH2CCH* + H*", "times": "3", "rev-vdW-DF2": [-0.34, 0.24, 11.4, 11.7, 11.9], "r²SCAN+rVV10": [-0.38, 0.25, 11.3, 11.6, 11.8], "optB88-vdW": [-0.31, 0.29, 10.9, 11.3, 11.6], "RPBE": [-0.32, 0.26, 11.2, 11.5, 11.8], "bonds_at_the_saddle": "C–H 1.56 Å", "log10_prefactor": 13.8}, {"step": "CH2CCH* → CHCCH* + H*", "times": "3", "rev-vdW-DF2": [0.21, 0.82, 6.1, 7.3, 8.2], "r²SCAN+rVV10": [0.14, 0.79, 6.4, 7.6, 8.5], "optB88-vdW": [0.29, 0.93, 4.9, 6.4, 7.4], "RPBE": [0.32, 0.93, 4.9, 6.4, 7.4], "bonds_at_the_saddle": "C–H 1.43 Å", "log10_prefactor": 14.6}, {"step": "CHCCH* → CHC* + CH*", "times": "3", "rev-vdW-DF2": [-0.73, 0.86, 4.3, 5.8, 6.9], "r²SCAN+rVV10": [-0.85, 0.86, 4.3, 5.8, 6.9], "optB88-vdW": [-0.63, 0.95, 3.4, 5.1, 6.3], "RPBE": [-0.68, 0.93, 3.6, 5.2, 6.4], "bonds_at_the_saddle": "C–C 1.79 Å", "log10_prefactor": 13.4}, {"step": "CHC* → CH* + C*", "times": "3", "rev-vdW-DF2": [-0.84, 1.13, 1.2, 3.2, 4.6], "r²SCAN+rVV10": [-0.97, 1.11, 1.4, 3.4, 4.8], "optB88-vdW": [-0.72, 1.21, 0.3, 2.5, 4.0], "RPBE": [-0.74, 1.21, 0.4, 2.5, 4.1], "bonds_at_the_saddle": "C–C 1.92 Å", "log10_prefactor": 13.1}, {"step": "CH* → C* + H*", "times": "6", "rev-vdW-DF2": [-0.2, 0.64, 7.6, 8.6, 9.3], "r²SCAN+rVV10": [-0.31, 0.61, 8.0, 9.0, 9.6], "optB88-vdW": [-0.14, 0.74, 6.7, 7.8, 8.7], "RPBE": [-0.11, 0.73, 6.7, 7.9, 8.7], "bonds_at_the_saddle": "C–H 1.39 Å", "log10_prefactor": 14.3}, {"step": "2 H* → H2*, with no saddle by assumption", "times": "15/2", "note": "Many starts of H2* fell apart as they relaxed on the learned potential PET-MAD, so the simulation lets it split and rejoin with no saddle, beside any path that has one. DFT didn't test that.", "reaction_energy_eV": {"rev-vdW-DF2": 0.99, "r²SCAN+rVV10": 1.2, "optB88-vdW": 0.89, "RPBE": 0.8}}, {"step": "H2* → H2(g)", "times": "15/2", "rev-vdW-DF2": [0.05, 0.05, 11.3, 11.2, 11.2], "r²SCAN+rVV10": [0.08, 0.08, 11.0, 11.0, 11.0], "optB88-vdW": [0.07, 0.07, 11.1, 11.1, 11.1], "RPBE": [-0.05, 0.0, 12.4, 12.1, 11.9], "log10_prefactor": 11.7}, {"step": "Rh* → Rh(s)", "reaction_energy_eV": {"rev-vdW-DF2": -0.83, "r²SCAN+rVV10": -0.84, "optB88-vdW": -0.76, "RPBE": -0.67}}]}, {"dose": "H2O", "sum": "18 H2O(g) + 9 C* → 9 CO2(g) + 18 H2(g)", "steps": [{"step": "H2O(g) → H2O*", "times": "18", "rev-vdW-DF2": [-0.52, 0.0, 5.3, 5.2, 5.2], "r²SCAN+rVV10": [-0.65, 0.0, 5.3, 5.2, 5.2], "optB88-vdW": [-0.53, 0.0, 5.3, 5.2, 5.2], "RPBE": [-0.12, 0.0, 4.3, 4.3, 4.4]}, {"step": "CO2* → CO2(g)", "times": "9", "rev-vdW-DF2": [0.43, 0.43, 11.8, 12.6, 13.1], "r²SCAN+rVV10": [0.75, 0.75, 8.4, 9.8, 10.7], "optB88-vdW": [0.4, 0.4, 12.2, 12.9, 13.1], "RPBE": [-0.47, 0.0, 13.0, 13.1, 13.1], "log10_prefactor": 16.4}, {"step": "H2* → H2(g)", "times": "18", "values": "as above"}, {"step": "H2O* + O* → 2 OH*", "times": "18", "rev-vdW-DF2": [-0.34, 0.0, 11.4, 11.2, 11.1], "r²SCAN+rVV10": [-0.41, 0.0, 11.3, 11.2, 11.0], "optB88-vdW": [-0.37, 0.0, 11.6, 11.4, 11.2], "RPBE": [-0.29, 0.0, 10.9, 10.8, 10.7], "bonds_at_the_saddle": "O–H 1.03 Å, H–O 1.56 Å", "log10_prefactor": 11.2}, {"step": "OH* → H* + O*", "times": "36", "rev-vdW-DF2": [0.03, 0.86, 5.6, 6.9, 7.8], "r²SCAN+rVV10": [-0.03, 0.95, 4.7, 6.1, 7.2], "optB88-vdW": [0.06, 0.92, 5.0, 6.4, 7.4], "RPBE": [0.17, 0.95, 4.6, 6.1, 7.1], "bonds_at_the_saddle": "O–H 1.44 Å", "log10_prefactor": 14.5}, {"step": "C* + O* → CO*", "times": "9", "rev-vdW-DF2": [-0.24, 1.76, -6.1, -2.8, -0.5], "r²SCAN+rVV10": [-0.05, 1.95, -8.1, -4.5, -2.0], "optB88-vdW": [-0.37, 1.76, -6.1, -2.8, -0.5], "RPBE": [-0.64, 1.67, -5.1, -2.0, 0.2], "bonds_at_the_saddle": "C–O 1.87 Å", "log10_prefactor": 12.6}, {"step": "CO* + O* → CO2*", "times": "9", "rev-vdW-DF2": [0.68, 0.94, 2.1, 3.9, 5.1], "r²SCAN+rVV10": [0.67, 1.07, 0.8, 2.8, 4.1], "optB88-vdW": [0.71, 0.95, 2.0, 3.8, 5.0], "RPBE": [0.76, 0.96, 2.0, 3.7, 5.0], "bonds_at_the_saddle": "O–C 1.75 Å", "log10_prefactor": 12.1}, {"step": "2 H* → H2*, with no saddle by assumption", "times": "18", "values": "as above"}]}]}, "competing_reactions": {"fastest_steps_of_each_reactant_and_ligand": {"Rh(CH2CHCH2)3*": [{"step": "Rh(CH2CHCH2)3* → Rh(CH2CHCH2)2* + CH2CHCH2*", "rev-vdW-DF2": [-0.74, 0.0, 13.0, 13.1, 13.1], "r²SCAN+rVV10": [-0.87, 0.0, 13.0, 13.1, 13.1], "optB88-vdW": [-0.69, 0.04, 12.6, 12.6, 12.6], "RPBE": [-0.81, 0.1, 11.9, 12.0, 12.1], "bonds_at_the_saddle": "Rh–C 2.43 Å", "log10_prefactor": 13.1}, {"step": "Rh(CH2CHCH2)3* → Rh(CH2CHCH2)2(CH2CHCH)* + H*", "rev-vdW-DF2": [-0.49, 0.24, 11.5, 11.8, 12.0], "r²SCAN+rVV10": [-0.62, 0.24, 11.5, 11.8, 12.1], "optB88-vdW": [-0.44, 0.27, 11.2, 11.6, 11.8], "RPBE": [-0.33, 0.27, 11.2, 11.6, 11.8], "bonds_at_the_saddle": "C–H 1.59 Å", "log10_prefactor": 13.9}, {"step": "Rh(CH2CHCH2)3* + H* → Rh(CH2CHCH2)2* + CH3CHCH2*", "note": "Its top is the highest of several saddles.", "rev-vdW-DF2": [-0.32, 1.1, 0.6, 2.7, 4.2], "r²SCAN+rVV10": [-0.33, 1.15, 0.1, 2.3, 3.9], "optB88-vdW": [-0.35, 1.15, 0.1, 2.3, 3.9], "RPBE": [-0.59, 1.08, 0.9, 2.9, 4.4], "bonds_at_the_saddle": "Rh–C 2.22 Å, C–H 1.26 Å", "log10_prefactor": 12.5}, {"step": "Rh(CH2CHCH2)3* → Rh(CH2CHCH2)3(g)", "rev-vdW-DF2": [4.21, 4.21, -27.8, -19.8, -14.2], "r²SCAN+rVV10": [4.93, 4.93, -35.5, -26.1, -19.6], "optB88-vdW": [4.09, 4.09, -26.5, -18.7, -13.3], "RPBE": [1.49, 1.49, 1.2, 4.1, 6.2], "log10_prefactor": 17.2}], "H2O*": [{"step": "H2O* + O* → 2 OH*", "values": "as above"}, {"step": "H2O* → H2O(g)", "rev-vdW-DF2": [0.52, 0.52, 9.7, 10.5, 11.0], "r²SCAN+rVV10": [0.65, 0.65, 8.3, 9.3, 10.0], "optB88-vdW": [0.53, 0.53, 9.6, 10.4, 10.9], "RPBE": [0.12, 0.12, 13.0, 13.1, 13.1], "log10_prefactor": 15.0}, {"step": "H2O* → OH* + H*", "rev-vdW-DF2": [-0.31, 0.62, 7.2, 7.9, 8.5], "r²SCAN+rVV10": [-0.44, 0.6, 7.4, 8.2, 8.7], "optB88-vdW": [-0.31, 0.66, 6.7, 7.6, 8.2], "RPBE": [-0.12, 0.86, 4.6, 5.8, 6.7], "bonds_at_the_saddle": "O–H 1.33 Å", "log10_prefactor": 13.4}], "CH2CHCH2*": [{"step": "CH2CHCH2* → CH2CHCH* + H*", "values": "as above"}]}, "the_precursor_alone": {"about": "One dose and purge of the precursor on the clean face at 400 °C, in rev-vdW-DF2's simulation.", "gases_given_off_less_taken_up_per_nm2": {"H2(g)": 10, "Rh(CH2CHCH2)3(g)": -1.4, "C2H2(g)": 0.43}, "left_on_each_nm2": {"C*": 12}, "one_of_its_routes": "Rh(CH2CHCH2)3(g) → Rh(s) + 15/2 H2(g) + 9 C*", "steps": [{"step": "Rh(CH2CHCH2)3(g) → Rh(CH2CHCH2)3*", "values": "as above"}, {"step": "Rh(CH2CHCH2)3* → Rh(CH2CHCH2)2* + CH2CHCH2*, with no saddle by assumption", "values": "as above"}, {"step": "Rh(CH2CHCH2)2* → Rh(CH2CHCH2)* + CH2CHCH2*", "values": "as above"}, {"step": "Rh(CH2CHCH2)* → Rh* + CH2CHCH2*", "values": "as above"}, {"step": "CH2CHCH2* → CH2CHCH* + H*", "times": "3", "values": "as above"}, {"step": "CH2CHCH* → CH2CCH* + H*", "times": "3", "values": "as above"}, {"step": "CH2CCH* → CHCCH* + H*", "times": "3", "values": "as above"}, {"step": "CHCCH* → CHC* + CH*", "times": "3", "values": "as above"}, {"step": "CHC* → C2* + H*", "times": "3", "rev-vdW-DF2": [0.84, 1.5, -1.5, 1.1, 2.9], "r²SCAN+rVV10": [0.73, 1.49, -1.4, 1.2, 3.0], "optB88-vdW": [0.82, 1.49, -1.4, 1.1, 3.0], "RPBE": [0.9, 1.55, -2.1, 0.6, 2.5], "bonds_at_the_saddle": "C–H 1.63 Å", "log10_prefactor": 14.3}, {"step": "C2* → 2 C*", "times": "3", "rev-vdW-DF2": [-1.88, 0.79, 4.3, 5.7, 6.7], "r²SCAN+rVV10": [-2.01, 0.79, 4.3, 5.7, 6.7], "optB88-vdW": [-1.68, 0.91, 3.0, 4.6, 5.8], "RPBE": [-1.75, 0.85, 3.7, 5.2, 6.3], "bonds_at_the_saddle": "C–C 1.80 Å", "log10_prefactor": 12.7}, {"step": "CH* → C* + H*", "times": "3", "values": "as above"}, {"step": "2 H* → H2*, with no saddle by assumption", "times": "15/2", "values": "as above"}, {"step": "H2* → H2(g)", "times": "15/2", "values": "as above"}, {"step": "Rh* → Rh(s)", "values": "as above"}]}, "by_thermodynamics": {"about": "Each reactant's most favourable overall reaction by itself or with the film, whatever its rate, among the calculated solids and this network's gases, by rev-vdW-DF2's free energy at 300 °C.", "Rh(CH2CHCH2)3": {"reaction": "Rh(CH2CHCH2)3(g) → Rh(s) + 21/4 C(s) + 15/4 CH4(g)", "electronic energy, and free energy at 200, 300 and 400 °C with each gas at 1 bar, in eV": {"rev-vdW-DF2": [-5.27, -6.95, -7.27, -7.58], "r²SCAN+rVV10": [-5.4, -7.09, -7.41, -7.71], "optB88-vdW": [-5.31, -6.99, -7.31, -7.62], "RPBE": [-4.77, -6.46, -6.78, -7.08]}, "agreement": "The functionals agree on the sign at 300 °C, where they differ by up to 0.63 eV, or 9% of its mean size."}, "H2O": "none"}, "decomposition_in_the_gas": {"method": "Single points in Gaussian bases in our DFT code, on PBE0-D3(BJ) structures, for the single steps that a search with the learned potential OrbMol-v2 found likeliest. Saddles have transition-state theory's rates, and bonds that break without one a ceiling, from rejoining at every collision. The rates are for 10 Pa of the vapour in 100 Pa of N2, and are forward ones alone, so less is lost where the products rejoin. Surfaces, chains and routes of several steps aren't counted, and can be far faster. Against 5 measured rates of silanes' and aluminium alkyls' eliminations at high pressure, the rates were off by a mean factor of 18.1 in ωB97M-V, 19.8 in PBE0-D3(BJ) and 86.0 in r²SCAN-D4. As free-energy barriers, in ωB97M-V, 8 differences between them of over 0.2 eV (0.68 on average) were 29% off, and 100% had the right sign. So ωB97M-V missed our pass mark (tenfold, with differences under 50% off and 85% right in sign). No transition metal's rate was checked, nor the slowing at low pressure. These rates aren't in the simulation.", "Rh(CH2CHCH2)3": {"fastest_at_400_°C": "Rh(CH2CHCH2)3 → Rh(CH2CHCH2)2 + CH2CHCH2", "doubts": ["Some of these results are doubtful; see the notes after them."], "log10 of a ceiling on the calculated channels' forward rate per second at 200, 300 and 400 °C": {"ωB97M-V": [-1.8, 1.6, 3.9], "PBE0-D3(BJ)": [-2.3, 1.6, 4.2], "r²SCAN-D4": [-3.0, 1.0, 3.7], "ωB97M(2)": [-7.4, -2.7, 0.6], "CCSD(T)": [-5.3, -1.0, 2.1]}, "notes_on_the_results": {"doubts": ["The total lacks Rh(CH2CHCH2)3 → RhH(CH2CHCH2)2 + CH2CCH2, which has no rate but may be faster.", "ωB97M-V's energy of Rh(CH2CHCH2)3 → Rh(CH2CHCH2)2 + CH2CHCH2 is 34 kJ/mol below CCSD(T)'s 261 (both electronic), so the main value is unsure.", "The energy of Rh(CH2CHCH2)3 → Rh(CH2CHCH2)2 + CH2CHCH2 by ωB97M(2) lies 51 kJ/mol outside the other functionals' 221 to 227 (all electronic). Either side may be wrong."]}}, "H2O": {"fastest_at_400_°C": "H2O → OH + H", "log10 of a ceiling on the calculated channels' forward rate per second at 200, 300 and 400 °C": {"ωB97M-V": [-45.4, -36.0, -29.4], "PBE0-D3(BJ)": [-44.1, -35.0, -28.5], "r²SCAN-D4": [-44.1, -34.9, -28.5], "ωB97M(2)": [-45.7, -36.3, -29.6], "CCSD(T)": [-45.7, -36.3, -29.6]}}}}, "simulated_growth": {"about": "Simulated every 25 °C. Growth is the metal's atoms a nm² in the last cycle, and counts from 0.15. It's unlimited, as in chemical vapour deposition, if it's over 30 or if a dose of the precursor by itself still deposits over a quarter as much after 200 to 1,900 s of it, on the shared steps, which lack any traps or routes that this cycle's add. That deposit may then still be changing, by tenfold or more. What one reactant deposits otherwise is named at about that share, and etching is a net loss of the metal. Such rates assume an endless supply of gas. Self-limited growth needn't be saturated, since the cycle may clear the residues that stop a reactant by itself. A window is where growth is self-limited, the metal's share of the deposit is within 9 at.% of the film's, the precursor doesn't go on depositing with its residues, and no foreign solid is named. One is named only if it's favoured at the end of every dose (in unlimited growth, of the precursor's), among the elements and the incomplete set of compounds, nearly all binary, that were calculated. The face also has to hold over one atom a nm² of each of its foreign elements, even if only in whole ligands, so a solid may be favoured within a window too. Of several, the one that gains most for each of its atoms is named, though another may be more stable. All four functionals put every checked deposition from a halide, a carbonyl or RuO4 too far uphill, by about half of its enthalpy's mean size, so a lack of growth, or etching, may be false even where they agree.", "doubt": "As the precursor lands, a ligand already lets go of much of its hold on the metal, so its binding includes that, and its first barriers aren't those of the whole molecule. Whether a search finds such a form is partly chance, and can make similar precursors' binding differ by over 2 eV. The precursor's carbon has no sink in the model's main runs, so any that stays shuts the face, and limits the growth by assumption. A lack of deposition by the precursor alone, or a window's upper end, is therefore no sign that it's stable. In the other limit, if its carbon can also become graphite with no barrier, which may be too easy, the precursor alone first goes on depositing at 200 °C in rev-vdW-DF2. Only bare C atoms and chains become graphite, so any other fragments can jam the face, and delay that by over 100 K. Near or below the simulated amounts of C* and O*, DFT's layers rebuild the face or react, so their saturation is unsure, and a real face may go on reacting. Whether rev-vdW-DF2 has a window rests on which adsorbates are assumed to crowd each other.", "rev-vdW-DF2": {"outcomes": {"50 to 175 °C": "no growth of Rh, with solid C favoured", "200 °C": "self-limited growth, with solid C favoured", "225 to 650 °C": "self-limited growth"}, "°C": [100, 150, 200, 250, 300, 350, 400], "Rh in a cycle": [0, 0.0069, 0.22, 1.1, 1.5, 1.5, 1.5], "Rh from the precursor alone, with no sink for its carbon": [0, 0, 0, 0, 0, 0, 0], "Rh from the precursor alone, if its residues can form solids, and its carbon graphite, with no barrier": [0, 0.0082, 0.92, 5.9, 56, 530, 3700], "C left in broken ligands by its first dose": [13, 13, 13, 13, 13, 12, 12], "at_175_°C_where_the_cycles_give_no_growth": {"left_on_each_nm2": {"O*": 7.7, "CHC*": 6.3, "C*": 0.58}, "most_limiting_step": "C2* + O* → CCO*, in the dose and purge of Rh(CH2CHCH2)3. Its barrier on the bare face is 1.50 eV. Made ten times faster both ways, it raises the growth a few cycles later from 0.042 to 0.076, the most of 27 tried that pile up no residue. Over the last 20 of 200 more cycles the mean growth is 0.083 with that haste, and 0.042 without."}}, "r²SCAN+rVV10": {"outcomes": {"50 to 225 °C": "no growth of Rh, with solid C favoured", "250 °C": "self-limited growth, with solid C favoured", "275 to 650 °C": "self-limited growth"}, "°C": [100, 150, 200, 250, 300, 350, 400], "Rh in a cycle": [0, 0, 0.017, 0.6, 1.2, 1.5, 1.5], "Rh from the precursor alone, with no sink for its carbon": [0, 0, 0, 0, 0, 0, 0], "Rh from the precursor alone, if its residues can form solids, and its carbon graphite, with no barrier": [0, 0.011, 0.67, 6.7, 66, 610, 4200], "C left in broken ligands by its first dose": [13, 13, 13, 13, 13, 13, 12], "at_225_°C_where_the_cycles_give_no_growth": {"left_on_each_nm2": {"O*": 7.3, "CHC*": 5.5, "C*": 1.1, "C2*": 0.28}, "most_limiting_step": "C* + O* → CO*, in the dose and purge of H2O. Its barrier on the bare face is 1.95 eV. Made ten times faster both ways, it raises the growth a few cycles later from 0.1 to 0.39, the most of 24 tried that pile up no residue. Over the last 20 of 200 more cycles the mean growth is 0.45 with that haste, and 0.1 without."}}, "optB88-vdW": {"outcomes": {"50 to 175 °C": "no growth of Rh, with solid C favoured", "200 °C": "self-limited growth, with solid C favoured", "225 to 650 °C": "self-limited growth"}, "°C": [100, 150, 200, 250, 300, 350, 400], "Rh in a cycle": [0, 0.0085, 0.52, 1.2, 1.5, 1.6, 1.6], "Rh from the precursor alone, with no sink for its carbon": [0, 0, 0, 0, 0, 0, 0], "Rh from the precursor alone, if its residues can form solids, and its carbon graphite, with no barrier": [0.012, 0.01, 0.73, 6.6, 64, 600, 4200], "C left in broken ligands by its first dose": [13, 13, 13, 13, 13, 12, 12], "at_175_°C_where_the_cycles_give_no_growth": {"left_on_each_nm2": {"O*": 7.7, "CHC*": 6.2, "C*": 0.55, "C2*": 0.065}, "most_limiting_step": "CHC* → CH* + C*, in the dose and purge of H2O. Its barrier on the bare face is 1.21 eV. Made ten times faster both ways, it raises the growth a few cycles later from 0.071 to 0.2, the most of 28 tried that pile up no residue. Over the last 20 of 200 more cycles the mean growth is 0.29 with that haste, and 0.071 without."}}, "RPBE": {"outcomes": {"50 to 250 °C": "no growth of Rh, with solid C favoured", "275 °C": "self-limited growth, with solid C favoured", "300 to 650 °C": "self-limited growth"}, "°C": [100, 150, 200, 250, 300, 350, 400], "Rh in a cycle": [0, 0, 0.0084, 0.14, 0.76, 1.1, 1.1], "Rh from the precursor alone, with no sink for its carbon": [0, 0, 0, 0, 0, 0, 0], "Rh from the precursor alone, if its residues can form solids, and its carbon graphite, with no barrier": [0, 0, 0.26, 3.8, 30, 360, 1900], "C left in broken ligands by its first dose": [10, 10, 10, 10, 9.2, 8.6, 8.2], "at_250_°C_where_the_cycles_give_no_growth": {"left_on_each_nm2": {"C*": 6.1, "O*": 4.6}, "most_limiting_step": "C* + O* → CO*, in the dose and purge of H2O. Its barrier on the bare face is 1.67 eV. Made ten times faster both ways, it raises the growth a few cycles later from 0.14 to 0.43, the most of 31 tried that pile up no residue. Over the last 20 of 200 more cycles the mean growth is 0.43 with that haste, and 0.14 without."}}, "rev-vdW-DF2, if every adsorbate crowds every other": {"50 to 575 °C": "no growth of Rh, with solid C favoured", "600 to 650 °C": "self-limited growth, with solid C favoured"}}, "one_simulated_cycle": {"about": "Cycle 3 of rev-vdW-DF2's simulation at 325 °C, on each nm². Only the largest amounts are given.", "doses": [{"dose": "Rh(CH2CHCH2)3", "gases_given_off_less_taken_up": {"H2O(g)": 7.0, "H2(g)": 3.5, "Rh(CH2CHCH2)3(g)": -1.5, "CO(g)": 0.87, "CO2(g)": 0.22}, "left_after_its_purge": {"C*": 9.2, "CHC*": 1.6, "C2*": 0.053}}, {"dose": "H2O", "gases_given_off_less_taken_up": {"H2(g)": 34, "H2O(g)": -33, "CO2(g)": 12, "CO(g)": 0.03}, "left_after_its_purge": {"O*": 8.4}}]}, "simulated_window_up_to_400_°C": {"rev-vdW-DF2": "225 to 400 °C", "r²SCAN+rVV10": "275 to 400 °C", "optB88-vdW": "225 to 400 °C", "RPBE": "300 to 400 °C", "agreement": "All have one, and share 300 to 400 °C.", "rev-vdW-DF2, if every adsorbate crowds every other": "none", "what the precursor's own deposition leaves of each window if its carbon can also become graphite with no barrier": {"rev-vdW-DF2": "none", "r²SCAN+rVV10": "none", "optB88-vdW": "none", "RPBE": "none"}, "caveat": "Within rev-vdW-DF2's window, a long dose of the precursor by itself favours solid C. It might go on decomposing on that solid, which the model can't show, so a real window may end far lower.", "solids_within_a_cycle": "At 325 °C rev-vdW-DF2 favours solid C after Rh(CH2CHCH2)3, by 0.73 eV an atom. The model keeps such atoms on top, for another dose to remove, so a real film may be less pure, or that solid.", "self-limited growth, without the window's other conditions": {"rev-vdW-DF2": "200 to 400 °C", "r²SCAN+rVV10": "250 to 400 °C", "optB88-vdW": "200 to 400 °C", "RPBE": "275 to 400 °C"}}}